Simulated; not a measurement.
{"property": "formation energy and charge levels of a defect in a 2D semiconductor or insulator", "host": "monolayer SnS₂ (1T)", "formula": "SnS2", "defect": "an adatom of vanadium (V)", "symbol": "V_ad", "series": ["Adatoms on monolayer SnS₂, with what is put in changing", "Monolayers with V as an adatom, with the host changing"], "method": "Plane-wave PAW DFT in our DFT code, on a free-standing monolayer that repeats only in its plane, with no symmetry and no vibrations. r²SCAN+rVV10 made 103 rough relaxations in a cell of 36 sites at one k-point, from different sites, remade bonds, random moves and net spins, and from the lowest neutral shapes among 120 relaxations in a learned potential. The search had no starts from the learned potential PET-MAD. In 3,051 other cases its starts gave a neutral form over 0.1 eV (4% of a typical gap) below the other first starts' in 1.0%, and such a form of another defect in 2.4%. That test covered only neutral states. r²SCAN+rVV10 relaxed the lowest few at each charge in the main cell of 108 sites at Γ, and HSE06, which has no dispersion here, relaxed the lowest few of those, and each charge's shape at the next. r²SCAN+rVV10 also tried HSE06's lowest. rev-vdW-DF2 relaxed only r²SCAN+rVV10's lowest, or failing that HSE06's. Each of these three functionals has its own lattice, which is held. Forces were brought under 0.025 eV/Å. The charges from −2 to +2 were tried. The screened hybrid is a single point on HSE06's structure. It is r²SCAN with a share of exact exchange that follows the sheet's calculated screening, from 13% at short range to 100% at long range. Spin–orbit coupling is only in the values that name it, which are single points with any moment along the normal. Each listed charge's lowest state in the main cell was tested by our DFT code's search for lower electronic states. A charged cell is corrected to a lone defect by our own form of the dielectric-slab correction (after Komsa and others, Phys. Rev. X 4, 031044), with r²SCAN+rVV10's static polarisabilities and the far atoms' potentials.", "lab_check_and_known_error": "This kind missed its lab check for levels, sites and ionisation energies, and passed it for the type of doping. The levels were measured by tunnelling in Mo and W dichalcogenides on substrates, while these sheets are free, and are themselves uncertain by 0.1 to 0.35 eV. With spin–orbit shifts added, HSE06's one-electron levels missed 21 measured depths by 0.30 eV on average (14% of the gap, against a mark of 10%), mostly by being shallower, and ordered 87% of clearly different pairs rightly. Its charge transition levels missed 12 by 0.29 eV (15%), the screened hybrid's by 0.27 (14%), and both ordered only 55% rightly. HSE06 had the measured type of doping in 24 of 26 cases, and the site, shape or spin in 10 of 14, some of them measured on thicker crystals, and two hosts' ionisation energies missed by 3% on average. Before doubtful measurements were set aside those were 25 of 29, 10 of 15 and, for three hosts, 6%. No formation energy was checked against a measurement. In r²SCAN+rVV10, and mostly in Mo and W dichalcogenides, a cell about twice as large moved formation energies and levels by 0.02 eV on average (under 1% of the mean energy or gap), though a shallow carrier's can move by 0.2. In that functional VASP repeated 49 formation energies to 0.02 eV on average (0.7% of their mean size), and 99 levels to under 0.01 eV (0.3% of the gap). In 59 cases from across this kind, a search with three times the starts found an HSE06 state that was over 0.1 eV lower (4% of a typical gap) at 10 of 195 charges, by up to 0.85 eV, though at none in a Mo or W dichalcogenide.", "definitions": "A defect counts as named while its guests stay near their sites and no other atom leaves its own by most of a bond. Other defects of the same atoms, such as swaps, weren't searched in full. Charge transition levels are thermodynamic, between the lowest shapes and spins found at each charge, and include the weakly screened energy of charging a sheet in vacuum. Of the band gaps, only the screened hybrid's and G₀W₀'s have that energy too, so a level just beyond another method's edge (a negative depth) can be inside a free sheet's gap. The screened hybrid's depths can be a few tenths of an eV too large, as its gap is mostly wider than G₀W₀'s and lacks spin–orbit coupling. A substrate or a dielectric would narrow the gap, and make donors and acceptors shallower. A carrier spreads over the cell if its mean weight on the outer half of the atoms is over 60% of that on all. A charge that is only such a carrier isn't counted, and a method that doesn't hold a charge has no value for its levels. A defect that is positive at mid-gap acts as a donor, and one that is negative as an acceptor, while a neutral one may still be a deep trap. There two charges are given where a level lies within 0.1 eV, and a neutral defect's spread carrier counts as given up. The screening length is 2π times the in-plane polarisability. One-electron levels are Kohn–Sham eigenvalues above that method's valence band, aligned by the far atoms with no charge correction. They're among the ten bands on either side of the last filled one, less those that spread over the cell. Without spin or spin–orbit coupling each holds two electrons. HSE06's solid reservoirs have r²SCAN+rVV10's cells, which are scaled to its own minimum unless they hold layers, chains or molecules. In a limit that is rich in one of the host's elements, the monolayer sets the other's, and no further compound is considered. A method in which the monolayer is unstable against its elements has no such limits. Heights count from the bent sheet, and nearest atoms are in Å from the defect's middle, with z along the normal. Moments are Hirshfeld's. A small v is a vacancy.", "notes": ["HSE06 suits metals poorly, so its formation energies that rest on metallic vanadium are less sure, though the levels don't rest on that. In HSE06, r²SCAN+rVV10 and rev-vdW-DF2 that metal has a cohesion of about 3.5, 4.9 and 5.6 eV an atom.", "V_ad(+2) is counted, in r²SCAN+rVV10 and the runs that start from it, with a net spin of 1 μB and another shape. There: One V lies 0.47 Å beyond the sheet's outer plane of atoms, in line with a site of Sn along the normal, with 3 S at 2.18 and 2.24 (×2) Å and 1 Sn at 2.58 Å. Of the host's atoms, these have drawn apart: S–Sn from 2.57 to 3.19 Å, S–Sn from 2.57 to 3.22 Å and S–Sn from 2.57 to 3.23 Å.", "V_ad(-1) is counted, in r²SCAN+rVV10 and the runs that start from it, with a net spin of 4 μB and another shape. There: One V lies 0.46 Å beyond the sheet's outer plane of atoms, in line with a site of Sn along the normal, with 3 S at 2.30 Å and 1 Sn at 2.57 Å. Of the host's atoms, these have drawn apart: S–Sn from 2.57 to 3.28 Å and S–Sn from 2.57 to 3.29 Å (×2).", "V_ad(-1) has another spin within 0.05 eV in HSE06, so its spin is undecided.", "At the charge -2, HSE06 didn't hold a further electron at the defect."], "host_values": {"lattice_constants_Å": {"HSE06": [3.66], "r²SCAN+rVV10": [3.655], "rev-vdW-DF2": [3.683]}, "bonds_in_HSE06_Å": {"Sn–S": [2.56]}, "band_gap_eV": {"HSE06": 2.52, "screened hybrid": 3.58, "r²SCAN+rVV10": 1.95, "rev-vdW-DF2": 1.48, "r²SCAN+rVV10 with spin–orbit coupling": 1.96, "G₀W₀ from r²SCAN, on HSE06's structure": 3.38}, "valence_band_from_the_vacuum_eV": {"HSE06": -7.44, "screened hybrid": -8.03, "r²SCAN+rVV10": -7.11, "rev-vdW-DF2": -6.95, "r²SCAN+rVV10 with spin–orbit coupling": -7.11}, "static_screening_length_in_r²SCAN+rVV10_Å": 46.2, "carriers_trapped_by_the_perfect_sheet": {"about": "In the same cells and methods, the sheet with no defect was searched for a pair of holes or of electrons that traps itself, from joined atoms and broken bonds, and in HSE06 for a single carrier, from a few distortions. A positive depth means that they are lower trapped than in the band, and a negative one that the state is metastable. No barrier to trapping was calculated, and none of this was checked against a measurement.", "states": [{"carriers": "two holes", "structure_in_HSE06": "Of the host's atoms, these have drawn together: S–S from 3.66 to 2.11 Å. Of the host's atoms, these have drawn apart: S–Sn from 2.56 to 3.73 Å and S–Sn from 2.56 to 3.74 Å. The sheet bends by 0.2 Å across the cell.", "transition": "(+2/0)", "above_the_valence_band_eV": {"HSE06": 0.08, "screened hybrid": 0.51, "r²SCAN+rVV10": -0.37}}]}, "formation_energy_eV_per_formula_unit": {"HSE06": -1.36, "r²SCAN+rVV10": -1.38, "rev-vdW-DF2": -1.11}}, "formation_energy_when_neutral_eV": {"caution": "Some of these results are doubtful; see the notes after them.", "from non-magnetic bcc V": {"HSE06": -0.34, "r²SCAN+rVV10": 0.31, "rev-vdW-DF2": 0.35}, "notes_on_the_results": {"caution": ["At the charge 0 the adatom has sunk in and pushed the atom under it towards the other face, nearly as a split interstitial, so this isn't a plain adatom's value."]}}, "energy_released_as_the_free_neutral_atom_joins_the_sheet_eV": {"HSE06": 3.86, "r²SCAN+rVV10": 4.6, "rev-vdW-DF2": 5.21}, "charge_with_the_Fermi_level_at_mid_gap": {"HSE06": "+1", "screened hybrid": "+1", "r²SCAN+rVV10": "+1", "rev-vdW-DF2": "+1"}, "charges_stable_within_the_gap": {"HSE06": [2, 1, 0], "screened hybrid": [2, 1, 0, -1]}, "charge_transition_levels": [{"transition": "(+2/+1)", "caution": "Some of these results are doubtful; see the notes after them.", "from_the_vacuum_eV": {"HSE06": -6.97, "screened hybrid": -7.07, "r²SCAN+rVV10": -7.11, "rev-vdW-DF2": -6.87, "r²SCAN+rVV10 with spin–orbit coupling": -7.1}, "above_the_valence_band_eV": {"HSE06": 0.48, "screened hybrid": 0.96, "r²SCAN+rVV10": 0.01, "rev-vdW-DF2": 0.07, "r²SCAN+rVV10 with spin–orbit coupling": 0.01}, "below_the_conduction_band_eV": {"HSE06": 2.05, "screened hybrid": 2.63, "r²SCAN+rVV10": 1.95, "rev-vdW-DF2": 1.41, "r²SCAN+rVV10 with spin–orbit coupling": 1.95}, "notes_on_the_results": {"caution": ["At the charge +1 the adatom has sunk in and pushed the atom under it towards the other face, nearly as a split interstitial, so this level may join two forms. At the charge +2, r²SCAN+rVV10 has another shape or spin than HSE06, and rev-vdW-DF2 starts from that."]}}, {"transition": "(+1/0)", "caution": "Some of these results are doubtful; see the notes after them.", "from_the_vacuum_eV": {"HSE06": -5.59, "screened hybrid": -5.66, "r²SCAN+rVV10": -5.71, "rev-vdW-DF2": -5.96, "r²SCAN+rVV10 with spin–orbit coupling": -5.7}, "above_the_valence_band_eV": {"HSE06": 1.85, "screened hybrid": 2.36, "r²SCAN+rVV10": 1.41, "rev-vdW-DF2": 0.99, "r²SCAN+rVV10 with spin–orbit coupling": 1.41}, "below_the_conduction_band_eV": {"HSE06": 0.67, "screened hybrid": 1.22, "r²SCAN+rVV10": 0.55, "rev-vdW-DF2": 0.49, "r²SCAN+rVV10 with spin–orbit coupling": 0.55}, "notes_on_the_results": {"caution": ["At the charges +1 and 0 the adatom has sunk in and pushed the atom under it towards the other face, nearly as a split interstitial, so this isn't a plain adatom's value."]}}, {"transition": "(0/-1)", "caution": "Some of these results are doubtful; see the notes after them.", "from_the_vacuum_eV": {"HSE06": -4.73, "screened hybrid": -4.69, "r²SCAN+rVV10": -5.0, "rev-vdW-DF2": -5.29, "r²SCAN+rVV10 with spin–orbit coupling": -5.0}, "above_the_valence_band_eV": {"HSE06": 2.71, "screened hybrid": 3.34, "r²SCAN+rVV10": 2.11, "rev-vdW-DF2": 1.65, "r²SCAN+rVV10 with spin–orbit coupling": 2.11}, "below_the_conduction_band_eV": {"HSE06": -0.19, "screened hybrid": 0.25, "r²SCAN+rVV10": -0.16, "rev-vdW-DF2": -0.17, "r²SCAN+rVV10 with spin–orbit coupling": -0.16}, "notes_on_the_results": {"caution": ["The defect overlaps its images, so this value depends on the cell's size. In r²SCAN+rVV10 it moves by +0.20 eV from Γ to the zone's boundary. At the charges 0 and -1 the adatom has sunk in and pushed the atom under it towards the other face, nearly as a split interstitial, so this isn't a plain adatom's value. At the charge -1, r²SCAN+rVV10 has another shape or spin than HSE06, and rev-vdW-DF2 starts from that."]}}], "agreement_of_the_methods": "HSE06, r²SCAN+rVV10 and rev-vdW-DF2 disagree on the sign of the formation energy from the elements, and span 0.69 eV, or 197% of the largest. HSE06, screened hybrid, r²SCAN+rVV10 and rev-vdW-DF2 agree on its charge at mid-gap. From the vacuum, the 4 functionals' (+2/+1) levels span 0.24 eV, or 10% of HSE06's gap. From the vacuum, the 4 functionals' (+1/0) levels span 0.37 eV, or 15% of HSE06's gap. From the vacuum, the 4 functionals' (0/-1) levels span 0.60 eV, or 24% of HSE06's gap.", "states": [{"charge": 2, "method": "HSE06", "net_spin_μB": 3, "structure": "One V lies 1.39 Å beyond the sheet's outer plane of atoms, in line with a site of S on the sheet's far side along the normal, with 3 S at 2.39 Å.", "largest_moments_μB": ["V 2.80"], "Bader_charges_e": ["V +1.33"], "one_electron_levels_in_the_gap_eV": {"HSE06": [], "r²SCAN+rVV10 with spin–orbit coupling": ["0.06: filled", "0.58: filled", "1.25: empty", "1.56: empty", "1.61: empty", "1.70 (×2): empty", "1.79: empty"]}, "charge_correction_eV": 2.68, "nearest_atoms": ["V 0.00 0.00 2.90", "S 1.75 1.01 1.63", "S 0.00 -2.02 1.63", "S -1.75 1.01 1.63", "Sn 1.84 -1.06 0.07", "Sn 0.00 2.13 0.07", "Sn -1.84 -1.06 0.07"], "next_states_found": [{"higher_by_eV": {"HSE06": 0.16}, "net_spin_μB": 3, "structure": "One V lies 1.29 Å beyond the sheet's outer plane of atoms, in line with a site of Sn along the normal, with 3 S at 2.39 Å and 1 Sn at 3.03 Å."}, {"higher_by_eV": {"HSE06": 0.34}, "net_spin_μB": 1, "structure": "One V lies 0.48 Å beyond the sheet's outer plane of atoms, in line with a site of Sn along the normal, with 3 S at 2.18 and 2.25 (×2) Å and 1 Sn at 2.58 Å. Of the host's atoms, these have drawn apart: S–Sn from 2.56 to 3.18 Å and S–Sn from 2.56 to 3.21 Å (×2)."}]}, {"charge": 1, "method": "HSE06", "net_spin_μB": 2, "structure": "One V lies 0.56 Å beyond the sheet's outer plane of atoms, in line with a site of Sn along the normal, with 3 S at 2.33 Å and 1 Sn at 2.59 Å. Of the host's atoms, these have drawn apart: S–Sn from 2.56 to 3.18 Å and S–Sn from 2.56 to 3.19 Å (×2).", "largest_moments_μB": ["V 2.05"], "Bader_charges_e": ["V +1.33"], "one_electron_levels_in_the_gap_eV": {"HSE06": ["0.05: up, filled, 50% on S, 38% on V, 13% on Sn", "0.16 (×2): up, filled, 57% on S, 37% on V, 6% on Sn", "0.63: down, filled, 55% on S, 24% on Sn, 20% on V"], "r²SCAN+rVV10 with spin–orbit coupling": ["0.15: filled", "0.50: filled", "0.69 (×2): filled", "1.77 (×2): empty"]}, "charge_correction_eV": 0.67, "nearest_atoms": ["V 0.00 0.00 1.97", "S 1.99 -1.15 1.59", "S -0.01 2.30 1.60", "S -1.99 -1.15 1.59", "Sn -0.01 0.00 -0.62"], "next_states_found": [{"higher_by_eV": {"HSE06": 0.95}, "net_spin_μB": 4, "structure": "One V lies 1.35 Å beyond the sheet's outer plane of atoms, in line with a site of S on the sheet's far side along the normal, with 3 S at 2.38 Å."}, {"higher_by_eV": {"HSE06": 0.96}, "net_spin_μB": 2, "structure": "One V lies 1.36 Å beyond the sheet's outer plane of atoms, in line with a site of S on the sheet's far side along the normal, with 3 S at 2.37 Å. Its moments are opposed (a broken-symmetry state), so this isn't a true gap between multiplets."}]}, {"charge": 0, "method": "HSE06", "net_spin_μB": 3, "structure": "One V lies 0.50 Å beyond the sheet's outer plane of atoms, in line with a site of Sn along the normal, with 3 S at 2.39 Å and 1 Sn at 2.59 Å. Of the host's atoms, these have drawn apart: S–Sn from 2.56 to 3.24 Å, S–Sn from 2.56 to 3.33 Å and S–Sn from 2.56 to 3.35 Å.", "largest_moments_μB": ["V 2.59"], "Bader_charges_e": ["V +1.21"], "one_electron_levels_in_the_gap_eV": {"HSE06": ["0.52: up, filled, 48% on S, 34% on V, 19% on Sn", "0.67: up, filled, 62% on V, 33% on S, 5% on Sn", "0.71: up, filled, 59% on V, 33% on S, 8% on Sn", "1.55: up, filled, 53% on V, 37% on S, 10% on Sn", "0.91: down, filled, 55% on S, 29% on Sn, 16% on V"], "r²SCAN+rVV10 with spin–orbit coupling": ["0.32: filled", "0.60: filled", "0.96: filled", "0.99: filled", "1.64: filled"]}, "nearest_atoms": ["V 0.00 0.00 1.92", "S -2.04 -1.20 1.62", "S 1.97 -1.32 1.64", "S -0.15 2.37 1.65", "Sn -0.07 -0.05 -0.67"]}, {"charge": -1, "method": "HSE06", "net_spin_μB": 2, "structure": "One V lies 0.47 Å beyond the sheet's outer plane of atoms, in line with a site of Sn along the normal, with 3 S at 2.22 and 2.34 (×2) Å and 1 Sn at 2.59 Å. Of the host's atoms, these have drawn apart: S–Sn from 2.56 to 3.26 Å, S–Sn from 2.56 to 3.34 Å and S–Sn from 2.56 to 3.37 Å.", "largest_moments_μB": ["V 2.02"], "Bader_charges_e": ["V +1.31"], "one_electron_levels_in_the_gap_eV": {"HSE06": ["0.30: up, filled, 48% on S, 35% on V, 17% on Sn", "0.40: up, filled, 49% on S, 46% on V, 6% on Sn", "0.58: up, filled, 47% on V, 46% on S, 7% on Sn", "1.71: up, filled, 62% on S, 30% on Sn, 7% on V", "0.72: down, filled, 54% on S, 26% on Sn, 21% on V", "1.74: down, filled, 66% on S, 32% on Sn"], "r²SCAN+rVV10 with spin–orbit coupling": ["0.33: filled", "0.63: filled", "1.06 (×2): filled", "1.73 (×2): filled"]}, "charge_correction_eV": 0.53, "nearest_atoms": ["V 0.00 0.00 1.88", "S 1.72 -1.40 1.86", "S -2.00 -1.18 1.60", "S 0.01 2.34 1.59", "Sn 0.09 0.03 -0.71"], "next_states_found": [{"higher_by_eV": {"HSE06": 0.03}, "net_spin_μB": 4, "structure": "One V lies 0.45 Å beyond the sheet's outer plane of atoms, in line with a site of Sn along the normal, with 3 S at 2.32 Å and 1 Sn at 2.57 Å. Of the host's atoms, these have drawn apart: S–Sn from 2.56 to 3.29 Å (×2) and S–Sn from 2.56 to 3.30 Å."}]}], "lowest_neutral_shapes_of_the_search": [{"method": "r²SCAN+rVV10, roughly, in the small cell", "above_the_lowest_eV": 0.0, "net_spin_μB": 3, "structure": "One V lies 0.45 Å beyond the sheet's outer plane of atoms, in line with a site of Sn along the normal, with 3 S at 2.32 Å and 1 Sn at 2.57 Å. Of the host's atoms, these have drawn apart: S–Sn from 2.57 to 3.24 Å and S–Sn from 2.57 to 3.33 Å (×2)."}, {"method": "r²SCAN+rVV10, roughly, in the small cell", "above_the_lowest_eV": 1.3, "net_spin_μB": 3, "structure": "One V lies 1.31 Å beyond the sheet's outer plane of atoms, in line with a site of S on the sheet's far side along the normal, with 3 S at 2.31 and 2.33 (×2) Å and 1 Sn at 3.45 Å."}, {"method": "r²SCAN+rVV10, roughly, in the small cell", "above_the_lowest_eV": 1.42, "net_spin_μB": 5, "structure": "One V lies 1.32 Å beyond the sheet's outer plane of atoms, in line with a site of S on the sheet's far side along the normal, with 3 S at 2.34 (×2) and 2.36 Å."}], "run_times": ["r²SCAN+rVV10 single point in our DFT code (36 atoms): 12 s on 4 vCPUs (AMD EPYC).", "r²SCAN+rVV10 rough relaxations of the search, up to eight in turn, in our DFT code, 22 runs (37 atoms): 82 to 4,163 s each on 4 vCPUs (AMD EPYC 9755).", "relaxations with a learned potential, and not DFT (37 atoms): 3 s on one shared H100.", "r²SCAN+rVV10 single point in our DFT code, 6 runs (108 to 109 atoms): 27 to 174 s each on 16 vCPUs (AMD EPYC, AMD EPYC 9755).", "r²SCAN+rVV10 relaxation in our DFT code, 14 runs (109 atoms): 214 to 515 s each on 16 vCPUs (AMD EPYC 9755).", "HSE06 single point in our DFT code (108 atoms): 14 s on one H100.", "HSE06 relaxation in our DFT code, 18 runs (109 atoms): 18 to 57 s each on one H100.", "HSE06 search for a lower electronic state in our DFT code, 5 runs (109 atoms): 33 to 67 s each on one H100.", "r²SCAN+rVV10 search for a lower electronic state in our DFT code, 4 runs (109 atoms): 378 to 664 s each on 16 vCPUs (AMD EPYC 9755).", "screened hybrid single point in our DFT code (108 atoms): 26 s on one H200.", "screened hybrid single point with a search for a lower electronic state in our DFT code, 4 runs (109 atoms): 90 to 129 s each on one H100.", "rev-vdW-DF2 single point in our DFT code (108 atoms): 23 s on 16 vCPUs (AMD EPYC).", "rev-vdW-DF2 relaxation with a search for a lower electronic state in our DFT code, 4 runs (109 atoms): 284 to 508 s each on 16 vCPUs (AMD EPYC 9755).", "r²SCAN+rVV10 spin–orbit single point in our DFT code (108 atoms): 13 s on one H200.", "r²SCAN+rVV10 spin–orbit single point with a search for a lower electronic state in our DFT code, 4 runs (109 atoms): 25 to 46 s each on one H100."]}